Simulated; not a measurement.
{"formula": "CaCrF5", "space_group": "C2/c", "property": "relaxed structure and formation energy", "method": {"name": "r²SCAN+U (U = 1 eV on Cr)", "program": "dft", "known_error": "On oxides and halides with a U in our tests, it missed measured formation enthalpies by 0.03 eV per atom and volumes by 1% on average. Its competing phases and elements may have used any of our builds. Put on one zero, their energies agreed within 0.13 meV per atom in nine of ten, but about one magnetic run in fifty ended in another state."}, "notes": ["A learned potential took the relaxation's first steps, and DFT finished it. No distortion of lower symmetry was looked for, except any that an order of spins or orbitals brings, so the crystal may be unstable against one.", "The hull is built from a list of measured and predicted phases of these elements, in the same method. Most of those were relaxed by a learned potential and then loosely by DFT, which in a few left the potential's cell as it was.", "The energies of the metals with a U, and of O₂, F₂ and Cl₂, each have a shift that is fitted to measured formation enthalpies.", "In our tests on fluorides of Cr and Co, the method favoured the metal's higher valence by about 0.2 eV per metal atom, which bears on the energy above the hull.", "A label such as F1 counts that element's sites, in the structure's order.", "The formation energy is relative to fcc Ca, Cr's fitted energy and F₂'s fitted energy.", "In our tests on five chlorides and bromides, the gap in r²SCAN with a U was up to 1.5 eV too narrow. We have tested no fluoride, whose gap may be several eV too narrow.", "r²SCAN+U can choose the wrong magnetic order, or give one to a crystal that really has none."], "values": {"formation_energy_eV_per_atom": -3.557, "energy_above_hull_meV_per_atom": 7, "band_gap_eV": 3.37, "gap_is_direct": true, "least_direct_gap_eV": 3.37, "density_g_per_cm3": 3.14, "volume_Å3_per_atom": 14.13, "magnetic_order": "antiferromagnetic", "kind_of_order_is_decided_in_this_method": true, "net_moment_μB_per_formula_unit": 0.0, "dimensions_of_bonding": 3, "is_polar": false, "nearest_neighbours_Å": {"Cr–F": 1.88, "Ca–F": 2.2}, "neighbours": {"Ca": "7 F at 2.20 to 2.45 Å [distorted CaF₇ pentagonal bipyramid]", "Cr": "6 F (2 at 1.88, 2 at 1.92 and 2 at 1.95 Å) [CrF₆ octahedron, angles 83 to 97°]", "F1": "2 Cr at 1.95 Å (151° apart) and 1 Ca at 2.45 Å", "F2": "1 Cr at 1.92 Å and 2 Ca at 2.30 and 2.39 Å", "F3": "1 Cr at 1.88 Å and 1 Ca at 2.20 Å"}, "shortest_distances_of_other_pairs_Å": {"Ca–Cr": 3.49, "Cr–Cr": 3.77, "Ca–Ca": 3.81}, "lowest_mixture_of_other_formulas": [{"formula": "CrF3", "space_group": "R-3c", "share_of_atoms": 0.571, "formation_energy_eV_per_atom": -3.044, "structure_is_from": "the Materials Project"}, {"formula": "CaF2", "space_group": "Fm-3m", "share_of_atoms": 0.429, "formation_energy_eV_per_atom": -4.259, "structure_is_from": "the Materials Project"}], "energy_above_that_mixture_meV_per_atom": 7}, "measured": ["Measured at an unlisted temperature: a = 9.005 Å, b = 6.472 Å, c = 7.533 Å and β = 115.85° (Wu and Brown, Materials Research Bulletin 8, 593, 1973; COD 1525475). The relaxed volume is 0.2% larger. In the measured cell, the relaxed fractional coordinates put every atom within 0.03 Å of its measured place.", "Measured: volume 14.11 Å³/atom (diffraction)."], "structure": {"cell": {"a": 8.966, "b": 6.459, "c": 7.535, "beta": 114.91}, "sites": [["Ca", "4e", 0, 0.4554, 0.25], ["Cr", "4a", 0, 0, 0], ["F", "4e", 0, 0.0755, 0.25], ["F", "8f", 0.0124, 0.2933, 0.9712], ["F", "8f", 0.2299, 0.0219, 0.6186]], "relaxed_in": "r²SCAN+U (U = 1 eV on Cr)", "before_relaxation": {"source": "a measured one from the Crystallography Open Database", "space_group": "C2/c", "cell": {"a": 9.005, "b": 6.472, "c": 7.533, "beta": 115.85}, "sites": [["Ca", "4e", 0, 0.4574, 0.25], ["Cr", "4a", 0, 0, 0], ["F", "4e", 0, 0.0721, 0.25], ["F", "8f", 0.0097, 0.2934, 0.9709], ["F", "8f", 0.2273, 0.023, 0.6174]]}}, "notes_on_the_results": {"notes": ["Through its 7 F, Ca shares edges with 2 Ca and 2 Cr, and corners with 4 Cr. Through its 6 F, Cr shares edges with 2 Ca, and corners with 4 Ca and 2 Cr (Cr–F–Cr 151°).", "Another structure of this formula, one from the Materials Project in space group P2_1/c, lies 1 meV per atom above the crystal, which counts as a tie, and its volume is about 2% smaller.", "The relaxed crystal is itself among the listed phases, one from the Materials Project, and the Materials Project or the COD lists a sample in its space group.", "Occupations of the d shells' natural orbitals, out of 1 for each spin, with U = 1 eV on Cr: Cr, majority 0.98, 0.97 × 2, 0.25, 0.21 and minority 0.21, 0.18, 0.10, 0.09, 0.07.", "The band gap is direct, at the zone-boundary point k = (1, 0, 0). Here k is in the reciprocal axes of the conventional cell."]}, "run_times": {"relaxation_and_ground_state": ["r²SCAN+U single point, 12 runs: from 7 s (14 atoms, 48 k-points, light settings) to 80 s (14 atoms, 245 k-points, spin-polarised) on 4 vCPUs, summing to 5.2 min.", "r²SCAN+U single point, 2 runs (28 atoms, spin-polarised, light settings): 7 s (24 k-points) and 15 s (30 k-points) on 16 vCPUs (AMD EPYC).", "r²SCAN+U relaxation (14 atoms, 48 k-points, spin-polarised, 5 steps): 16 s on 4 vCPUs (Intel Xeon 6975P-C).", "r²SCAN+U single point with band energies (14 atoms, 245 k-points, bands at 189 k-points, spin-polarised): 1.7 min on 4 vCPUs (Intel Xeon).", "r²SCAN+U single point with band energies (14 atoms, 245 k-points, bands at 77 k-points, spin-polarised): 4 s on one H100 GPU.", "r²SCAN+U single point with band energies (14 atoms, 245 k-points, bands at 34 k-points, spin-polarised): 24 s on 16 vCPUs (Intel Xeon).", "Together these used 41 vCPU-minutes and 4 s of an H100."]}}